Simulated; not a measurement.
{"property": "core-level binding energies and their shifts (XPS)", "surface": "bare α-Al₂O₃(0001)", "species": "SiMe3F (fluorotrimethylsilane), after a reaction on the surface. It is split into C2H6FSi (bonded to the surface's Al and O) and CH3 (bonded to the surface's Al). Within the adsorbate 1 Si–C bond opened. Within the slab 1 Al–O bond opened.", "structure_from": "r²SCAN+rVV10 in our DFT code relaxed it, after a search with a learned potential. That search was for the whole adsorbate and met this product on the way, so other products may lie lower, and the barrier to it wasn't calculated. In that functional it lies at -1.64 eV from the clean slab and the free adsorbate.", "series": ["Core levels of the products of the adsorption of trimethylsilyl compounds, Me3SiX, on bare α-Al₂O₃(0001), changing the group X", "Core levels of the products of the adsorption of SiMe3F on bare oxides, changing the oxide", "Core levels of the products of the adsorption of SiMe3F on α-Al₂O₃(0001), changing how the surface is ended"], "slab": "The slab was cut from the bulk crystal, with 4 Al–O₃–Al layers, of which the lowest is held. Its back is bare and relaxed. Here its cell has 56 Al, 84 O, Si, 3 C, 9 H and F in all, on 1.37 nm², which makes 0.73 of the added species per nm².", "definition": "A binding energy is the energy that takes one electron out of that atom's core shell, with the other electrons relaxed and the nuclei held, as in the main line of an X-ray photoelectron spectrum (XPS). It counts from the clean face's vacuum level, with the substrate's own lines held where they are on the clean face, as spectra are aligned in practice. A measured spectrum counts from the sample's Fermi level, and so lies several eV lower, so it's the distances between the lines here, the substrate's included, that compare with one. A shift is this line less the other, so that a positive one is a higher binding energy. Its initial-state part is the change in the depth of the shell's Kohn–Sham level without a hole, and its final-state part is the rest, which is negative where the hole is better screened. Satellites, multiplets and vibrations are left out.", "method": "Plane-wave PAW DFT in VASP 6.6.1, in r²SCAN, HSE06 and PBEsol, all on that one structure, with a cutoff of 450 eV, real-space projectors, Gaussian smearing of 0.05 eV, the Γ point, and the Coulomb kernel cut off across the vacuum. The PAW files are Al_GW, O, Si_GW, C, H and F. Each energy is the difference of two self-consistent total energies, with and without the hole (ΔSCF). The hole is spherical and has no spin, and the rest of the core is frozen. The runs have no spin. The electron leaves the slab. Our own classical correction turns the thin slab, with a hole in every cell, into a thick solid with one hole. It treats the hole as a charge in a layered dielectric (after Komsa and Pasquarello, Phys. Rev. Lett. 110, 095505, 2013), whose permittivity is the slab's own answer to a field in r²SCAN. With a hole the bands' fillings are held, with few or no empty bands, so VASP's warnings of too few bands and of their order are expected. The energy is minimised until a step gains under 3 meV, or for at most 16 steps (twice, if those still gain over 30), in PBEsol from the ground state's orbitals, and then in each other functional from the last one's. That aims at the state which grows out of the ground state, though where the hole pulls an empty level down, electrons can drift into it. Charges are Bader's, from critic2, and count the hole's own. They're only a rough guide to a shift, since a hole makes its atom's basin swell, and the border between two atoms of one element moves easily. So a species' gain of Bader electrons overstates what the hole draws from the slab, most of all where its atom is bonded to the surface. A bond here is a distance within about 0.4 Å of the sum of two covalent radii. For H that is 0.3 Å, so a line's fragment may be named without an H that bridges to the surface.", "scale": "The calculation gives only differences, so each functional is made to match one measured line of each element, which no shift depends on: Si 2p3/2 at 107.1 eV in SiH4 gas (our estimate from the 107.3 eV that Ozaki et al., 2016 give for Si 2p, which we take for the doublet's centre); F 1s at 694.31 eV in HF gas (as given by Beach, 1985); C 1s at 290.84 eV in CH4 gas (as given by Wang and Chong, 2025); O 1s at 539.9 eV in H2O gas (as given by Ozaki et al., 2016); Al 2p3/2 at 72.7 eV from the Fermi level in aluminium (as given by Preobrajenski et al., 2021), with HSE06 made to match r²SCAN on AlCl3 gas instead. ", "known_errors": "Our lab check was on OH, water and small molecules on oxides, half of them on TiO₂. r²SCAN missed 14 measured shifts between two lines of one element in one sample by 0.30 eV on average, or 11% of their mean size (HSE06 by 0.31 eV and PBEsol by 0.29 eV), and by 1.1 at most, and had the right sign in 14 of the 14 of 0.2 eV or more. It missed 4 distances between lines of unlike elements by 0.34 eV on average, or 0.16% (HSE06 by 0.26 eV and PBEsol by 0.53 eV), and by 0.5 at most. That met our own marks. It had no case like this one, with such a species on this sort of substrate, so these values' errors may be larger. The scale of Al is set in a metallic crystal, and carries over to other materials less well. On such scales r²SCAN's binding energies of gases were off from measurements by -0.1 to +0.1 eV for Sn, -1.2 to -0.3 eV for Ti, -1.1 to -0.3 eV for Cr, +0.3 to +0.4 eV for Fe and +0.2 to +0.9 eV for Co (at most 0.3%), and no other element was tested. A distance between such a line and another element's has that error too, and shifts between like compounds should be surer. On the molecules by which we chose the PAW files, r²SCAN's shifts differed on average from those of all-electron PySCF, whose whole core relaxes, by 0.18 eV for Si (7%; 6 molecules; 0.11 eV in the final-state part alone), 0.03 eV for F (3%; 8 molecules; 0.01 eV in the final-state part alone), 0.05 eV for C (1%; 10 molecules; 0.03 eV in the final-state part alone), 0.03 eV for O (2%; 8 molecules; 0.05 eV in the final-state part alone) and 0.15 eV for Al (6%; 6 molecules; 0.09 eV in the final-state part alone). In tests on a few insulators and semiconductors, a line moved by 0.03 eV on average and 0.16 at most with the holes twice as far apart, at the same coverage (21 holes, in PBEsol); by 0.03 eV on average and 0.10 at most with a thicker slab (9 holes, in PBEsol); by 0.01 eV on average and 0.08 at most with a finer k-mesh (15 holes, in PBEsol); by 0.03 eV on average and 0.13 at most with a cutoff of 600 eV and exact projectors (9 holes, in r²SCAN). Between our thin slabs of one compound, the distance of the substrate's own lines from each other varies by up to about 0.4 eV (0.7 in SrTiO₃). No shift of a surface species from a free molecule was checked against measurements, and such a one also has the error of the face's vacuum level. The lines are for this coverage, and include the field of the species in the other cells. In three PBEsol tests outside metals, a quarter of the coverage moved a line by 0.14 to 0.37 eV, or 14 to 27% of the species' change to the vacuum level. A line also depends on its structure: bonds 0.02 Å shorter moved one molecule's Hf 4f by 0.22 eV.", "substrate": {"about": "Its own lines are of a hole on one atom near the clean slab's middle, which is only 3 Å under its outermost atoms, moved by their initial-state shifts to the mean of that element's atoms there.", "binding_energy_eV": {"Al 2p3/2": {"r²SCAN": 78.69, "HSE06": 78.57, "PBEsol": 78.47}, "O 1s": {"r²SCAN": 535.34, "HSE06": 535.24, "PBEsol": 535.46}}, "electronic_permittivity_in_the_slab's_middle_in_r²SCAN": 3.2, "change_of_the_vacuum_level_from_the_clean_face's_in_r²SCAN_eV": -0.14}, "lines": [{"line": "Si 2p3/2", "atom": "Si1", "which_is": "Si in C2H6FSi, bonded to F and 2 C, and to O of the surface", "atoms_like_it_with_itself": 1, "bond_lengths_ang": {"F": [1.74], "C": [1.85, 1.85], "surface O": [1.66]}, "height_over_the_clean_face's_outermost_heavy_atom_ang": 1.9, "binding_energy_eV": {"r²SCAN": 107.67, "HSE06": 107.71, "PBEsol": 107.54}, "shifts": [{"from": "free SiMe3F's Si bonded to F and 3 C", "eV": {"r²SCAN": 0.62, "HSE06": 0.63, "PBEsol": 0.53}, "initial-state_part_in_r²SCAN_eV": 1.63, "final-state_part_in_r²SCAN_eV": -1.01}], "in_r²SCAN": {"bader_charge_without_and_with_the_hole_e": [2.96, 2.37], "species'_gain_of_bader_electrons_with_the_hole": 0.28, "correction_for_the_hole's_images_already_included_eV": 2.48}}, {"line": "F 1s", "atom": "F2", "which_is": "F in C2H6FSi, bonded to Si, and to Al of the surface", "atoms_like_it_with_itself": 1, "bond_lengths_ang": {"Si": [1.74], "surface Al": [1.84]}, "height_over_the_clean_face's_outermost_heavy_atom_ang": 1.9, "binding_energy_eV": {"r²SCAN": 692.79, "HSE06": 692.67, "PBEsol": 692.68}, "shifts": [{"from": "free SiMe3F's F bonded to Si", "eV": {"r²SCAN": 0.92, "HSE06": 0.89, "PBEsol": 0.84}, "initial-state_part_in_r²SCAN_eV": 2.11, "final-state_part_in_r²SCAN_eV": -1.19}], "in_r²SCAN": {"bader_charge_without_and_with_the_hole_e": [-0.89, -0.08], "species'_gain_of_bader_electrons_with_the_hole": 0.13, "correction_for_the_hole's_images_already_included_eV": 2.44}}, {"line": "C 1s", "atom": "C3", "which_is": "C in CH3, bonded to 3 H, and to Al of the surface", "atoms_like_it_with_itself": 1, "bond_lengths_ang": {"H": [1.09, 1.1, 1.1], "surface Al": [1.97]}, "height_over_the_clean_face's_outermost_heavy_atom_ang": 2.6, "binding_energy_eV": {"r²SCAN": 288.21, "HSE06": 288.24, "PBEsol": 288.34}, "shifts": [{"from": "free SiMe3F's C bonded to 3 H and Si", "eV": {"r²SCAN": -1.92, "HSE06": -1.92, "PBEsol": -1.85}, "initial-state_part_in_r²SCAN_eV": -0.78, "final-state_part_in_r²SCAN_eV": -1.14}], "in_r²SCAN": {"bader_charge_without_and_with_the_hole_e": [-0.71, -1.35], "species'_gain_of_bader_electrons_with_the_hole": 0.15, "correction_for_the_hole's_images_already_included_eV": 2.54}}, {"line": "C 1s", "atom": "C4", "which_is": "C in C2H6FSi, bonded to 3 H and Si", "atoms_like_it_with_itself": 2, "bond_lengths_ang": {"H": [1.09, 1.09, 1.09], "Si": [1.85]}, "height_over_the_clean_face's_outermost_heavy_atom_ang": 2.8, "binding_energy_eV": {"r²SCAN": 289.53, "HSE06": 289.55, "PBEsol": 289.56}, "shifts": [{"from": "free SiMe3F's C bonded to 3 H and Si", "eV": {"r²SCAN": -0.6, "HSE06": -0.61, "PBEsol": -0.62}, "initial-state_part_in_r²SCAN_eV": 0.38, "final-state_part_in_r²SCAN_eV": -0.98}], "in_r²SCAN": {"bader_charge_without_and_with_the_hole_e": [-0.76, -1.44], "species'_gain_of_bader_electrons_with_the_hole": 0.1, "range_of_the_like_atoms'_initial-state_shifts_from_this_one_eV": [0.0, 0.05], "correction_for_the_hole's_images_already_included_eV": 2.57}}, {"line": "O 1s", "atom": "O5", "which_is": "surface O bonded to 2 Al, and to Si of the species", "atoms_like_it_with_itself": 1, "bond_lengths_ang": {"Al": [1.93, 2.03], "species Si": [1.66]}, "height_over_the_clean_face's_outermost_heavy_atom_ang": 0.4, "binding_energy_eV": {"r²SCAN": 536.88, "HSE06": 536.79, "PBEsol": 536.91}, "shifts": [{"from": "the substrate's own line", "eV": {"r²SCAN": 1.54, "HSE06": 1.56, "PBEsol": 1.44}, "initial-state_part_in_r²SCAN_eV": 1.47, "final-state_part_in_r²SCAN_eV": 0.07}], "in_r²SCAN": {"bader_charge_without_and_with_the_hole_e": [-1.67, -0.97], "correction_for_the_hole's_images_already_included_eV": 2.33}}, {"line": "Al 2p3/2", "atom": "Al6", "which_is": "surface Al bonded to 3 O, and to C of the species", "atoms_like_it_with_itself": 1, "bond_lengths_ang": {"O": [1.73, 1.73, 1.93], "species C": [1.97]}, "height_over_the_clean_face's_outermost_heavy_atom_ang": 0.7, "binding_energy_eV": {"r²SCAN": 78.05, "HSE06": 77.98, "PBEsol": 77.97}, "shifts": [{"from": "the substrate's own line", "eV": {"r²SCAN": -0.64, "HSE06": -0.59, "PBEsol": -0.5}, "initial-state_part_in_r²SCAN_eV": -0.9, "final-state_part_in_r²SCAN_eV": 0.26}], "in_r²SCAN": {"bader_charge_without_and_with_the_hole_e": [2.43, 2.78], "correction_for_the_hole's_images_already_included_eV": 2.33}}, {"line": "Al 2p3/2", "atom": "Al7", "which_is": "surface Al bonded to 3 O, and to F of the species", "atoms_like_it_with_itself": 1, "bond_lengths_ang": {"O": [1.7, 1.72, 1.72], "species F": [1.84]}, "height_over_the_clean_face's_outermost_heavy_atom_ang": 0.2, "binding_energy_eV": {"r²SCAN": 78.97, "HSE06": 78.91, "PBEsol": 78.83}, "shifts": [{"from": "the substrate's own line", "eV": {"r²SCAN": 0.28, "HSE06": 0.34, "PBEsol": 0.36}, "initial-state_part_in_r²SCAN_eV": -0.2, "final-state_part_in_r²SCAN_eV": 0.48}], "in_r²SCAN": {"bader_charge_without_and_with_the_hole_e": [2.48, 2.98], "correction_for_the_hole's_images_already_included_eV": 2.23}}, {"line": "Al 2p3/2", "atom": "Al8", "which_is": "surface Al bonded to 5 O", "atoms_like_it_with_itself": 1, "bond_lengths_ang": {"O": [1.81, 1.86, 1.86, 1.86, 1.88]}, "height_over_the_clean_face's_outermost_heavy_atom_ang": -1.5, "binding_energy_eV": {"r²SCAN": 78.95, "HSE06": 78.86, "PBEsol": 78.75}, "shifts": [{"from": "the substrate's own line", "eV": {"r²SCAN": 0.26, "HSE06": 0.28, "PBEsol": 0.27}, "initial-state_part_in_r²SCAN_eV": 0.13, "final-state_part_in_r²SCAN_eV": 0.13}], "in_r²SCAN": {"bader_charge_without_and_with_the_hole_e": [2.5, 2.95], "correction_for_the_hole's_images_already_included_eV": 2.13}}], "agreement_of_the_functionals": {"shifts_whose_sign_they_agree_on": 8, "shifts_whose_sign_they_disagree_on": 0, "their_mean_span": "0.08 eV, or 9% of the shifts' mean size"}, "clean_face's_top_atoms'_binding_energies_in_r²SCAN_eV": ["Al bonded to 3 O, 0.0 Å deep: 79.04", "O bonded to 3 Al, 0.1 Å deep: 535.48", "Al bonded to 6 O, 1.0 Å deep: 78.19", "Al bonded to 6 O, 1.3 Å deep: 78.65"], "structure": {"about": "In Å, with z along the outward normal. The atoms with lines are numbered, and the rest of the species and the slab's nearest atoms follow.", "cell_ang": [[12.576, 0.0, 0.0], [-6.288, 10.891, 0.0], [0.0, 0.0, 21.0]], "atoms": ["Si1 0.00 0.00 0.00", "F2 1.62 -0.63 -0.03", "C3 -2.87 0.96 0.63", "C4 0.39 1.56 0.91", "O5 -0.59 0.29 -1.52", "Al6 -2.43 0.85 -1.29", "Al7 2.30 -0.84 -1.72", "Al8 -0.36 -1.47 -3.40", "H -3.33 1.95 0.74", "H -2.15 0.88 1.45", "H -3.65 0.22 0.83", "C -0.77 -1.45 0.85", "H -0.23 -2.35 0.53", "H -0.67 -1.36 1.93", "H -1.82 -1.56 0.60", "H 1.37 1.91 0.57", "H 0.45 1.39 1.98", "H -0.35 2.34 0.71", "O 3.86 -1.41 -2.08", "O 2.02 0.80 -2.13", "O 1.00 -1.86 -2.20", "O -2.45 2.36 -2.11", "O -3.42 -0.29 -2.14", "O 0.02 -3.00 -4.28", "O 0.74 -0.21 -4.21", "O -1.93 -0.91 -4.25", "O -1.50 -2.25 -2.13", "Al 0.50 1.26 -2.93", "O 0.13 2.78 -2.07", "Al 1.44 -3.43 -2.97", "Al -3.05 -1.81 -2.95", "O -5.08 1.69 -2.07", "Al -3.96 2.79 -2.96", "Al -1.28 -3.93 -2.00", "O -0.88 1.68 -4.17", "O 3.61 0.16 -4.24", "Al 5.00 -0.32 -2.94", "O 2.53 -2.48 -4.25", "O 2.93 -3.83 -2.07", "O 4.60 1.21 -2.08", "Al 4.11 -2.89 -3.22", "Al 3.20 1.74 -3.24"]}, "run_times": ["the ground state of a slab in VASP, in PBEsol and then r²SCAN and then HSE06, with its answer to a field (154 atoms): 1,841 s on 16 vCPUs (Intel Xeon).", "a core hole of a slab in VASP, in PBEsol and then r²SCAN and then HSE06, 8 runs (154 atoms): 737 to 1,218 s each on 16 vCPUs (AMD EPYC, Intel Xeon)."]}